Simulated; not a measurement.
{"film": "amorphous Ga–Zn oxide (Ga:Zn = 2:1)", "defect": "none", "method": "Plane-wave PAW DFT in VASP 6.6.1, with the potentials In_d, Ga_d_GW, Zn, O and H, at 450 eV, in a periodic amorphous cell of about 72 metal atoms, made self-consistent at the one k-point (¼, ¼, ¼). Each run begins with a rough one in PBEsol, which in a charged cell gives a BRMIX warning, as it starts from neutral atoms. Every run is a single point at a structure that r²SCAN relaxed in our DFT code, in a cell that a learned potential had quenched. The O K edge is the absorption of X-rays by one O's 1s electron, in the dipole approximation, as the mean of three polarisations. The cell is made self-consistent, without spin, with a whole 1s electron or half of one taken from that O and from the cell, in the meta-GGA r²SCAN or LAK. With that density held, the empty levels are found at four special k-points. A line's energy is its level, plus the cost in total energy of the whole hole in the same functional, plus one constant for each method, which puts crystalline ZnO's highest peak at 537.6 eV, the median of seven published spectra, which span 1.1 eV. Lines are Gaussians, 1 eV wide at half height, and there are no vibrations or excitations of a second electron. Everything is for 528 to 548 eV. The edge is where the cross-section first reaches 0.25 Mb, the mean energy is weighted by it, and a peak is a maximum that stands out by 3% of the highest. An initial-state shift is the depth of r²SCAN's 1s level with no hole, less the mean in the perfect cell. The O were drawn at random. In, Ga and Zn count as bonded to O within 2.65, 2.35 and 2.5 Å, and to H within 2.45, 2.2 and 2.25, and H to O within 1.3.", "film's_making": "The film is modelled by 8 cubic, periodic and stoichiometric cells of 168 atoms, with no surface and no hydrogen of their own. A learned potential cooled each from a melt, at 10 K/ps from 1,900 to 700 K, at no pressure. r²SCAN relaxed the cells to zero pressure, though a cube keeps a shear stress of about 1 GPa, and aged them: it put a vacancy (neutral, and +2) or a proton at each O, or a hydride beside each metal atom, relaxed, undid that and relaxed again, and kept any form that was over 0.04 eV lower with no O–O or metal–metal bond. A wider search can still find lower ones. A sputtered or ALD film isn't made so, and its structure may differ.", "known_errors": "At three sites in r²SCAN with a whole hole, a 3×3×3 mesh in place of the four k-points changed the cross-section by 1% on average, and moved the edge and peaks by at most 0.1 eV, though a faint peak can come or go. No larger cell was tried, and no second code has repeated a spectrum.", "lab_check": "Six measured peaks of crystalline β-Ga₂O₃, In₂O₃ and Mg(OH)₂ were compared with our nearest ones. On the scale that we had fixed beforehand, from the highest peaks of ZnO and MgO, r²SCAN's with a whole hole were 1.0 eV off on average, or 30% of the peaks' spacing, which misses our bar of 15%. That matched different peaks of MgO, so after seeing the spectra we set the scale here on ZnO alone. On it the miss is 0.5 eV (15%) with a whole hole in either functional, which is no fresh test. Half a hole does as well on the oxides, but gives no separate first peak in the hydroxide. The heights weren't checked, and we found no measured spectrum of a film like these or of a defect.", "series": "O K edges: perfect cells of amorphous Ga–Zn oxide (Ga:Zn = 2:1)", "cell": {"name": "cell 3", "atoms": "Ga48 Zn24 O96", "side_Å": 12.69, "film's_density_g/cm³": 5.08}, "atoms": [{"O": "atom 111", "neighbours_(and_how_many_O_each_metal_has)": "Ga at 1.88 Å (5 O), Zn at 1.98 Å (6 O), Ga at 1.99 Å (5 O), Zn at 2.13 Å (5 O)", "initial-state_shift_in_r²SCAN_eV": -0.58, "cross-section_in_Mb_at_every_0.5_eV_from_528_eV": {"r²SCAN, whole hole": "0.00 0.00 0.00 0.00 0.00 0.00 0.01 0.05 0.13 0.26 0.49 0.81 1.09 1.16 0.95 0.69 0.55 0.45 0.38 0.45 0.63 0.76 0.80 0.80 0.83 0.92 0.97 1.01 1.01 0.85 0.62 0.43 0.32 0.28 0.27 0.25 0.27 0.31 0.31 0.28 0.26"}, "peaks_in_eV_(and_Mb)": {"r²SCAN, whole hole": "534.3 (1.17), 541.8 (1.02), 546.7 (0.31)", "r²SCAN, half a hole": "534.5 (1.16), 541.8 (1.32), 546.2 (0.40)", "LAK, whole hole": "534.2 (1.08), 541.7 (0.99), 546.7 (0.31)"}, "edge_eV": {"r²SCAN, whole hole": 532.46, "r²SCAN, half a hole": 532.43, "LAK, whole hole": 532.35}, "mean_energy_eV": {"r²SCAN, whole hole": 539.08, "r²SCAN, half a hole": 539.49, "LAK, whole hole": 539.05}}, {"O": "atom 115", "neighbours_(and_how_many_O_each_metal_has)": "Ga at 1.85 Å (4 O), Ga at 1.87 Å (4 O), Ga at 1.97 Å (5 O)", "initial-state_shift_in_r²SCAN_eV": 0.21, "cross-section_in_Mb_at_every_0.5_eV_from_528_eV": {"r²SCAN, whole hole": "0.00 0.00 0.00 0.00 0.00 0.00 0.00 0.01 0.04 0.11 0.28 0.52 0.78 0.99 1.04 0.94 0.93 1.04 1.11 1.10 1.03 0.90 0.76 0.72 0.71 0.65 0.58 0.50 0.43 0.39 0.37 0.36 0.34 0.33 0.31 0.29 0.29 0.32 0.33 0.32 0.33"}, "peaks_in_eV_(and_Mb)": {"r²SCAN, whole hole": "534.8 (1.04), 537.2 (1.11)", "r²SCAN, half a hole": "537.8 (1.32), 539.6 (1.07)", "LAK, whole hole": "534.9 (0.99), 536.9 (1.08)"}, "edge_eV": {"r²SCAN, whole hole": 532.93, "r²SCAN, half a hole": 533.04, "LAK, whole hole": 532.9}, "mean_energy_eV": {"r²SCAN, whole hole": 538.83, "r²SCAN, half a hole": 539.34, "LAK, whole hole": 538.83}}, {"O": "atom 125", "neighbours_(and_how_many_O_each_metal_has)": "Ga at 1.82 Å (4 O), Ga at 1.83 Å (4 O), Zn at 2.03 Å (4 O)", "initial-state_shift_in_r²SCAN_eV": 0.0, "cross-section_in_Mb_at_every_0.5_eV_from_528_eV": {"r²SCAN, whole hole": "0.00 0.00 0.00 0.00 0.00 0.00 0.00 0.02 0.09 0.24 0.54 0.88 1.00 0.93 0.91 0.95 0.97 0.95 0.86 0.75 0.65 0.58 0.58 0.64 0.64 0.60 0.59 0.58 0.52 0.44 0.36 0.32 0.36 0.42 0.43 0.38 0.36 0.36 0.34 0.32 0.32"}, "peaks_in_eV_(and_Mb)": {"r²SCAN, whole hole": "533.9 (1.00), 536.0 (0.97), 539.7 (0.65), 544.7 (0.43)", "r²SCAN, half a hole": "536.2 (1.14), 539.6 (0.83), 544.4 (0.54)", "LAK, whole hole": "533.8 (0.98), 535.7 (0.94), 539.7 (0.65), 544.7 (0.42)"}, "edge_eV": {"r²SCAN, whole hole": 532.52, "r²SCAN, half a hole": 532.62, "LAK, whole hole": 532.4}, "mean_energy_eV": {"r²SCAN, whole hole": 538.79, "r²SCAN, half a hole": 539.23, "LAK, whole hole": 538.74}}, {"O": "atom 158", "neighbours_(and_how_many_O_each_metal_has)": "Ga at 1.86 Å (5 O), Ga at 1.87 Å (4 O), Ga at 1.94 Å (4 O)", "initial-state_shift_in_r²SCAN_eV": 0.41, "cross-section_in_Mb_at_every_0.5_eV_from_528_eV": {"r²SCAN, whole hole": "0.00 0.00 0.00 0.00 0.00 0.00 0.00 0.00 0.02 0.10 0.32 0.66 0.94 1.12 1.20 1.09 0.83 0.76 0.77 0.78 0.93 0.99 0.85 0.72 0.68 0.62 0.51 0.42 0.39 0.39 0.34 0.31 0.33 0.37 0.39 0.42 0.46 0.43 0.35 0.32 0.32"}, "peaks_in_eV_(and_Mb)": {"r²SCAN, whole hole": "535.0 (1.20), 538.4 (1.00), 546.1 (0.46)", "r²SCAN, half a hole": "535.3 (1.13), 538.4 (1.24), 545.8 (0.56)", "LAK, whole hole": "535.0 (1.15), 538.4 (0.95), 546.1 (0.46)"}, "edge_eV": {"r²SCAN, whole hole": 532.88, "r²SCAN, half a hole": 532.87, "LAK, whole hole": 532.83}, "mean_energy_eV": {"r²SCAN, whole hole": 538.91, "r²SCAN, half a hole": 539.37, "LAK, whole hole": 538.92}}, {"O": "atom 167", "neighbours_(and_how_many_O_each_metal_has)": "Ga at 1.84 Å (4 O), Ga at 1.86 Å (4 O), Ga at 1.89 Å (5 O)", "initial-state_shift_in_r²SCAN_eV": 0.25, "cross-section_in_Mb_at_every_0.5_eV_from_528_eV": {"r²SCAN, whole hole": "0.00 0.00 0.00 0.00 0.00 0.00 0.00 0.00 0.01 0.05 0.14 0.31 0.53 0.74 0.94 1.11 1.15 1.16 1.20 1.25 1.19 1.03 0.87 0.79 0.77 0.66 0.55 0.44 0.38 0.38 0.34 0.29 0.27 0.28 0.28 0.26 0.25 0.28 0.28 0.28 0.27"}, "peaks_in_eV_(and_Mb)": {"r²SCAN, whole hole": "537.5 (1.25)", "r²SCAN, half a hole": "538.3 (1.55)", "LAK, whole hole": "537.4 (1.21)"}, "edge_eV": {"r²SCAN, whole hole": 533.34, "r²SCAN, half a hole": 533.47, "LAK, whole hole": 533.28}, "mean_energy_eV": {"r²SCAN, whole hole": 538.82, "r²SCAN, half a hole": 539.42, "LAK, whole hole": 538.76}}, {"O": "atom 137", "neighbours_(and_how_many_O_each_metal_has)": "Ga at 1.86 Å (4 O), Zn at 1.98 Å (4 O), Zn at 2.00 Å (5 O)", "initial-state_shift_in_r²SCAN_eV": -0.57, "cross-section_in_Mb_at_every_0.5_eV_from_528_eV": {"r²SCAN, whole hole": "0.00 0.00 0.00 0.00 0.00 0.01 0.03 0.11 0.31 0.58 0.79 0.87 0.88 0.81 0.73 0.77 0.87 0.86 0.80 0.73 0.71 0.75 0.72 0.65 0.62 0.58 0.54 0.54 0.50 0.41 0.41 0.47 0.46 0.38 0.35 0.34 0.34 0.32 0.31 0.30 0.29"}, "peaks_in_eV_(and_Mb)": {"r²SCAN, whole hole": "533.8 (0.89), 536.2 (0.88), 538.6 (0.76), 543.7 (0.48)", "r²SCAN, half a hole": "536.8 (0.99), 538.4 (0.93), 543.4 (0.61)", "LAK, whole hole": "533.5 (0.85), 536.0 (0.87), 538.5 (0.74), 543.7 (0.47)"}, "edge_eV": {"r²SCAN, whole hole": 531.87, "r²SCAN, half a hole": 531.74, "LAK, whole hole": 531.76}, "mean_energy_eV": {"r²SCAN, whole hole": 538.58, "r²SCAN, half a hole": 538.95, "LAK, whole hole": 538.56}}, {"O": "atom 101", "neighbours_(and_how_many_O_each_metal_has)": "Ga at 1.85 Å (4 O), Ga at 1.87 Å (4 O), Ga at 1.97 Å (5 O)", "initial-state_shift_in_r²SCAN_eV": 0.67, "cross-section_in_Mb_at_every_0.5_eV_from_528_eV": {"r²SCAN, whole hole": "0.00 0.00 0.00 0.00 0.00 0.00 0.00 0.01 0.04 0.11 0.21 0.41 0.72 1.04 1.30 1.37 1.18 0.99 0.93 0.98 1.02 1.06 0.98 0.79 0.60 0.46 0.37 0.31 0.27 0.26 0.26 0.29 0.32 0.32 0.30 0.30 0.32 0.31 0.31 0.33 0.37"}, "peaks_in_eV_(and_Mb)": {"r²SCAN, whole hole": "535.3 (1.38), 538.5 (1.06)", "r²SCAN, half a hole": "535.8 (1.28), 538.6 (1.47), 543.8 (0.41)", "LAK, whole hole": "535.3 (1.34), 538.3 (0.98)"}, "edge_eV": {"r²SCAN, whole hole": 533.12, "r²SCAN, half a hole": 533.25, "LAK, whole hole": 533.13}, "mean_energy_eV": {"r²SCAN, whole hole": 538.58, "r²SCAN, half a hole": 539.09, "LAK, whole hole": 538.58}}, {"O": "atom 76", "neighbours_(and_how_many_O_each_metal_has)": "Ga at 1.83 Å (4 O), Ga at 1.87 Å (5 O), Zn at 1.98 Å (4 O)", "initial-state_shift_in_r²SCAN_eV": 0.05, "cross-section_in_Mb_at_every_0.5_eV_from_528_eV": {"r²SCAN, whole hole": "0.00 0.00 0.00 0.00 0.00 0.00 0.00 0.02 0.07 0.18 0.37 0.65 1.01 1.14 1.04 0.92 0.84 0.85 0.86 0.87 0.92 0.91 0.77 0.70 0.65 0.57 0.53 0.51 0.46 0.35 0.29 0.28 0.32 0.34 0.34 0.36 0.34 0.33 0.36 0.40 0.41"}, "peaks_in_eV_(and_Mb)": {"r²SCAN, whole hole": "534.4 (1.14), 538.2 (0.94)", "r²SCAN, half a hole": "535.0 (0.99), 538.1 (1.16), 544.9 (0.43)", "LAK, whole hole": "534.3 (1.12), 538.1 (0.89), 545.3 (0.36)"}, "edge_eV": {"r²SCAN, whole hole": 532.71, "r²SCAN, half a hole": 532.89, "LAK, whole hole": 532.69}, "mean_energy_eV": {"r²SCAN, whole hole": 538.78, "r²SCAN, half a hole": 539.22, "LAK, whole hole": 538.76}}], "mean_spectrum_of_those_atoms": {"cross-section_in_Mb_at_every_0.5_eV_from_528_eV": {"r²SCAN, whole hole": "0.00 0.00 0.00 0.00 0.00 0.00 0.01 0.03 0.09 0.20 0.39 0.64 0.87 0.99 1.01 0.98 0.92 0.88 0.86 0.86 0.89 0.87 0.79 0.73 0.69 0.63 0.58 0.54 0.49 0.43 0.37 0.34 0.34 0.34 0.33 0.32 0.33 0.33 0.32 0.32 0.32", "r²SCAN, half a hole": "0.00 0.00 0.00 0.00 0.00 0.01 0.02 0.05 0.11 0.21 0.33 0.50 0.68 0.82 0.92 0.96 0.95 0.93 0.94 1.00 1.10 1.11 1.03 0.98 0.93 0.84 0.78 0.72 0.66 0.58 0.50 0.47 0.45 0.43 0.40 0.40 0.40 0.39 0.37 0.36 0.37", "LAK, whole hole": "0.00 0.00 0.00 0.00 0.00 0.00 0.01 0.04 0.11 0.23 0.42 0.64 0.84 0.93 0.98 0.96 0.90 0.86 0.84 0.83 0.84 0.82 0.75 0.71 0.67 0.62 0.56 0.52 0.48 0.42 0.37 0.33 0.33 0.34 0.33 0.32 0.32 0.33 0.31 0.31 0.32"}, "peaks_in_eV_(and_Mb)": {"r²SCAN, whole hole": "534.9 (1.01)", "r²SCAN, half a hole": "538.3 (1.12)", "LAK, whole hole": "535.1 (0.98)"}, "edge_eV": {"r²SCAN, whole hole": 532.64, "r²SCAN, half a hole": 532.69, "LAK, whole hole": 532.57}, "mean_energy_eV": {"r²SCAN, whole hole": 538.8, "r²SCAN, half a hole": 539.26, "LAK, whole hole": 538.78}}, "run_times": ["r²SCAN ground state, with core levels and field gradients, in VASP (168 atoms): 660 s on 16 vCPUs (Intel Xeon).", "r²SCAN single point with a core hole, and its absorption at that density, in VASP, 8 runs (168 atoms): 1,413 to 2,167 s each on 16 vCPUs (AMD EPYC, Intel Xeon).", "r²SCAN single point with half a core hole, and its absorption at that density, in VASP, 8 runs (168 atoms): 1,527 to 2,114 s each on 16 vCPUs (AMD EPYC, Intel Xeon).", "LAK single point with a core hole, and its absorption at that density, in VASP, 8 runs (168 atoms): 1,465 to 2,341 s each on 16 vCPUs (AMD EPYC, Intel Xeon).", "LAK ground state, with core levels and field gradients, in VASP (168 atoms): 624 s on 16 vCPUs (AMD EPYC)."]}